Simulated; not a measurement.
{"material": "amorphous B₂₉N₂₅H₂₃Si₂₃ at 1.845 g/cm³", "nominal_atomic_percent": {"B": 29.0, "H": 23.0, "N": 25.0, "Si": 23.0}, "how_its_cells_were_made": "Learned potentials (NEPs) cooled 6 melts of about 118 atoms (starting temperature 2900 to 3500 K) at 6.7 to 100 K/ps, at the stated density. Of several coolings of each, the amorphous one of lowest energy was annealed by the learned potential PET-MAD. The amorphous ones were 2 from NEP89 and 3 from the NEP fitted to PBEsol. VASP, in r²SCAN+rVV10 without spin, then relaxed each glass's atoms at 0 K. Springs hindered gas molecules from forming while it was hot. The density is an input. So fast a quench leaves far more dangling bonds than a real film has, and the composition may really crystallise or unmix.", "remarks": ["Some of these results are doubtful; see the notes after them."], "cell": "Number 2 of 5. One cell's values scatter about the glass's.", "atoms_in_the_cell": {"B": 35, "H": 28, "N": 31, "Si": 28}, "structure": {"method": "A learned potential's quench, last relaxed in r²SCAN+rVV10 by our DFT code.", "cubic_cell_side_angstrom": 11.356, "positions_angstrom": {"B": [[6.46, 9.47, 3.62], [9.25, 7.29, 9.66], [0.62, 5.78, 5.62], [3.08, 2.48, 8.68], [8.07, 7.41, 0.47], [11.22, 0.69, 2.55], [6.67, 8.88, 6.04], [5.71, 7.25, 4.45], [2.06, 8.08, 2.47], [1.43, 5.68, 2.38], [5.77, 7.83, 1.99], [9.3, 0.03, 1.12], [4.84, 3.84, 7.45], [5.75, 6.75, 6.89], [10.64, 4.88, 1.38], [2.53, 4.57, 6.64], [7.58, 9.6, 1.48], [9.18, 9.42, 10.95], [7.58, 0.19, 2.98], [6.57, 8.59, 8.43], [2.44, 4.64, 4.21], [11.27, 7.34, 1.45], [6.61, 4.18, 8.83], [5.28, 3.5, 9.74], [10.05, 2.48, 1.19], [10.46, 9.23, 8.8], [7.01, 10.81, 9.6], [4.51, 5.21, 5.37], [8.69, 5.5, 8.13], [0.46, 9.8, 1.72], [11.13, 11.06, 10.99], [0.52, 10.29, 4.17], [10.76, 7.02, 7.67], [1.42, 1.25, 4.37], [7.84, 5.42, 10.48]], "H": [[7.39, 2.83, 1.6], [10.59, 10.42, 8.77], [10.47, 4.6, 10.34], [0.41, 9.18, 4.59], [7.28, 4.85, 0.0], [10.42, 4.11, 4.88], [2.23, 1.98, 4.88], [11.02, 2.19, 5.92], [6.3, 7.99, 9.44], [3.33, 10.15, 1.0], [10.27, 7.62, 0.89], [7.74, 1.81, 11.02], [9.25, 10.31, 4.93], [9.53, 5.13, 1.07], [6.46, 4.91, 2.23], [0.11, 6.29, 4.67], [0.07, 0.49, 10.14], [4.12, 0.42, 3.2], [8.63, 5.17, 6.98], [8.55, 4.92, 3.55], [9.12, 2.8, 0.52], [5.42, 7.57, 0.87], [6.38, 1.98, 9.16], [4.23, 5.35, 1.48], [7.66, 6.81, 1.42], [5.3, 6.2, 7.84], [6.53, 10.45, 10.64], [2.8, 8.95, 2.81]], "N": [[3.97, 4.44, 6.51], [9.59, 6.57, 8.46], [7.79, 4.94, 9.13], [6.33, 8.52, 4.71], [5.26, 7.06, 3.09], [6.95, 9.98, 8.46], [11.01, 3.49, 1.51], [1.76, 4.86, 5.46], [9.66, 8.66, 9.82], [11.16, 8.4, 7.85], [1.14, 11.32, 4.95], [0.73, 1.65, 3.2], [9.73, 10.7, 11.31], [2.41, 6.71, 2.59], [0.08, 10.63, 2.82], [0.77, 10.47, 0.45], [6.55, 10.9, 3.77], [1.73, 4.38, 2.96], [6.56, 8.98, 2.28], [6.3, 3.93, 7.43], [8.46, 6.67, 10.68], [4.31, 3.24, 8.68], [8.13, 10.91, 1.83], [8.2, 8.82, 0.46], [10.2, 1.11, 1.61], [6.51, 7.95, 7.13], [0.2, 5.95, 1.69], [5.47, 6.3, 5.54], [3.84, 4.97, 4.13], [0.23, 6.08, 6.95], [0.78, 8.38, 1.9]], "Si": [[9.0, 3.88, 4.52], [7.68, 1.35, 9.61], [7.44, 3.4, 6.25], [3.32, 8.68, 6.24], [1.2, 5.12, 8.12], [5.14, 0.48, 4.3], [3.39, 8.33, 8.58], [11.01, 3.72, 9.27], [6.06, 2.6, 4.42], [4.63, 3.22, 0.29], [1.7, 2.93, 10.07], [3.98, 6.0, 2.76], [6.16, 3.46, 2.16], [10.55, 1.13, 6.88], [3.1, 4.79, 10.57], [6.9, 10.67, 6.81], [2.63, 1.96, 0.6], [2.43, 10.99, 0.17], [3.11, 0.76, 7.66], [8.23, 1.73, 4.05], [2.15, 6.64, 9.71], [1.17, 2.98, 2.2], [9.23, 2.45, 8.19], [2.75, 10.42, 9.28], [1.34, 9.2, 7.56], [4.55, 10.91, 6.33], [1.18, 11.29, 6.71], [8.82, 0.16, 5.7]]}}, "density": {"method": "It's an input.", "g_per_cm3": 1.85}, "pressure": {"method": "The static pressure at that density, in r²SCAN+rVV10 by our DFT code.", "known_error": "It was within 1.5 GPa of VASP's in 19 films. It depends on the quench, and isn't a prediction of a deposited film's stress.", "gpa": 1.9}, "thermal_conductivity": {"method": "Calculated by the harmonic theory of Allen and Feldman, in r²SCAN+rVV10 without spin, by our plane-wave PAW DFT code. That relaxed the cell's atoms again at its volume, to 0.003 eV/Å, and found its force constants by perturbation theory, at 500 eV and the k-point (¼, ¼, ¼). They were interpolated to 4×4×4 wavevectors, with the long-ranged forces of the Born charges. A mode's diffusivity sums its couplings to the others by the heat flux, and we gave that sum's delta function a Gaussian's standard deviation of 1.7 meV, which is four spacings of the lower half of the modes. The modes have Bose–Einstein statistics, and the structure is frozen at every temperature. Anharmonicity, the long free paths of sound waves, any electrons' heat and a film's interfaces are left out.", "known_error": "It failed its check, and can read far too low. For 17 films of silicon nitride, silicon and carbon at room temperature, it gave a median 0.7 of the measured value, and 0.4 to 1.0 for eight in ten. It told them apart no better than one constant does. Hydrogenated silicon came out at a third of the measured value, and a bulk diamond-like carbon at under a tenth. Three carbon films read 0.8 to 1.5 at room temperature, and 0.4 to 0.9 at 100 K.", "at_300_k_w_per_m_k": 0.655, "along_x_y_and_z_at_300_k_w_per_m_k": [0.614, 0.743, 0.609], "by_temperature_w_per_m_k": {"100 K": 0.323, "150 K": 0.448, "200 K": 0.538, "250 K": 0.604, "300 K": 0.655, "400 K": 0.728, "500 K": 0.777, "600 K": 0.811}}, "dielectric_response": {"method": "Perturbation theory in r²SCAN+rVV10 by our DFT code, on a shifted 2×2×2 mesh, with the ions' part from the harmonic modes at Γ. One soft mode can dominate that part in a cell.", "known_error": "These weren't checked against measurements, and defect levels in a quenched cell's gap can inflate them. In 16 cells the electronic constant was a median 7% above that of a method in VASP, and the static one 11%.", "electronic_dielectric_constant": 5.8, "static_dielectric_constant": 7.72, "mean_born_charges_e": {"B": 1.77, "H": -0.42, "N": -2.28, "Si": 0.72}}, "notes_on_the_results": {"remarks": ["1 of the 6 melts ended with crystallites or stacked layers, and is left out."]}, "run_times": ["r²SCAN+rVV10 relaxation, perturbation theory with a field and Allen–Feldman sums in our DFT code (122 atoms): 782 s on 16 vCPUs (AMD EPYC)."]}